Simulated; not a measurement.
{"series": "the Si 2p line of Si that is bonded to two Si, one Ge and one H at an interface, from that of the Si₀.₇₅Ge₀.₂₅ there, by the stack", "what_changes": "the stack, and the atom's own place and strain", "about": "These values are gathered from the members' own records, and the series may have further members that aren't given here. A pair of members is compared in the methods that have both. The methods disagree on it if two put it in opposite orders, each by more than any stated margin, and it's otherwise too close to tell if one is within that margin. Signs are counted likewise. A percentage is null where the mean size is within the margin. Agreement between methods doesn't show that they're right.", "quantities": [{"quantity": "its shift, in eV", "methods_and_checks": ["XPS binding energies by ΔSCF in VASP 6.6.1, with plane waves to 420 eV and PAW potentials, in the screened hybrid HSE06, the meta-GGA r²SCAN and the GGA PBEsol, each self-consistent. A binding energy is the total energy with one core electron taken from one atom, less the ground state's, with the atoms held. The valence electrons relax about the hole. The hole is spherical and has no spin, and the other core electrons are frozen, so there are no multiplets, spin–orbit splittings, satellites or widths. The structures were relaxed beforehand in our DFT code's HSE06. The runs have the one k-point (¼, ¼, ¼). The electron leaves the cell, and the hole's periodic images are removed by this study's own solution of Komsa and Pasquarello's model, with the layers' calculated optical permittivities. That leaves a lone hole at its nearest interface, with the thick layer on each side going on for ever, and with any layer of under 8.5 Å between them as it is. No layer has free carriers. Each binding energy is calculated as a difference from the same line in a gas, and put on an absolute scale by the measured Si 2p at 107.3 eV in SiH₄ (as given in Ozaki, arXiv:1607.05544, 2016). A shift uses no measured value. The valence edge of Si₀.₇₅Ge₀.₂₅ is its bulk's, at the layer's middle in the clean stack, in each functional's own bands, and a crystal's includes spin–orbit coupling. Its distance from this cell's last filled level is our DFT code's, with r²SCAN's for PBEsol. A measurement from the Fermi level is higher by that level's height over the edge. Against measurements, this study's HSE06 values (r²SCAN's at metals) were off on average by 0.32 eV (28.4%) in 55 shifts of atoms at interfaces or defects (with the right sign in 50 of the 51 of 0.3 eV or more), 0.33 eV (12.1%) in 16 shifts between layers (with the right sign in 16 of the 16 of 0.3 eV or more) and 0.42 eV (42% of a typical shift of 1 eV) in 38 lines counted from another element's or from a metal's Fermi level. Our marks are 25% with nine right signs in ten for each of the first two groups, and 0.5 eV for the third. By those, the first misses. Without GeO₂'s values, whose miss led us to change Ge's PAW file, the first group was 0.29 eV (26.6%) off, and the first misses. 49 more measured values have no calculated one. A measured peak's assignment to a bonding is itself often inferred, and some were measured on another shell, as Ga's and Ge's 3d. Of the shifts in the first two groups, Si's 36 were 0.20 eV (10.8%) off. As a test of the frozen core, HSE06's shifts between gas molecules were set against all-electron ΔSCF in PySCF: Si 2p was, on average over 5 shifts, 0.26 eV (12%) too large. Each value is one atom's, in one small model, and atoms of one bonding differ by a few tenths of an eV in a glass. The core is frozen but for the hole."], "members": [{"member": "Si102 in a stack of SiO₂ on strained Si₀.₇₅Ge₀.₂₅(001), 1.0 Å into the Si₀.₇₅Ge₀.₂₅ from interface 1", "note": "The disorder of so small a cell leaves a built-in field of about 0.5 V/nm in the film, in HSE06, which shifts its levels with depth. The alloy's order has two planes of pure Si and two of half Ge in turn, which a trend with depth will follow. The three planes beside interface 2 have no Ge.", "HSE06": -0.04, "r²SCAN": -0.01, "PBEsol": -0.06}, {"member": "Si112 in a stack of nitrided SiO₂ on strained Si₀.₇₅Ge₀.₂₅(110), 0.7 Å into the Si₀.₇₅Ge₀.₂₅ from interface 1", "HSE06": -0.03, "r²SCAN": 0.0, "PBEsol": -0.06}, {"member": "Si2 in a stack of SiO₂ on strained Si₀.₇₅Ge₀.₂₅(110), 0.9 Å into the Si₀.₇₅Ge₀.₂₅ from interface 2", "HSE06": -0.24, "r²SCAN": -0.22, "PBEsol": -0.25}, {"member": "Si93 in a stack of HfO₂/SiO₂ on Si₀.₇₅Ge₀.₂₅(001), 0.5 Å into the Si₀.₇₅Ge₀.₂₅ from interface 1", "HSE06": 0.24, "r²SCAN": 0.24, "PBEsol": 0.17}], "agreement": {"margin": 0.1, "all methods": {"on_each_member's_sign": {"agree": 2, "disagree": 0, "too_close_to_tell": 2}, "on_each_pair's_order": {"agree": 5, "disagree": 0, "too_close_to_tell": 1}}, "r²SCAN against HSE06": {"on_each_member's_sign": {"agree": 2, "disagree": 0, "too_close_to_tell": 2}, "on_each_pair's_order": {"agree": 5, "disagree": 0, "too_close_to_tell": 1}, "mean_difference": 0.02, "mean_absolute_difference_as_percent_of_the_mean_size": 14.5, "mean_absolute_difference_in_changes_between_members_as_percent_of_their_mean_size": 6.9}, "PBEsol against HSE06": {"on_each_member's_sign": {"agree": 2, "disagree": 0, "too_close_to_tell": 2}, "on_each_pair's_order": {"agree": 5, "disagree": 0, "too_close_to_tell": 1}, "mean_difference": -0.0325, "mean_absolute_difference_as_percent_of_the_mean_size": 23.6, "mean_absolute_difference_in_changes_between_members_as_percent_of_their_mean_size": 13.1}}}]}